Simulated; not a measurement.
{"formula": "InBr3", "space_group": "C2/m", "property": "phonon spectrum", "method": {"name": "harmonic phonons by finite displacements in r²SCAN+rVV10", "program": "The DFT code for the forces and phonopy 4.13 for the interpolation, with our own scripts for the force constants and sums", "known_error": "In our tests of r²SCAN on insulators without moments, the highest optical frequency at Γ, without any longitudinal shift, was typically 1.3% from the measured one (91 crystals) and the entropy at 298 K 1.2% (62), with nine in ten within about 6 and 4%, but one soft polar mode was 30% too low."}, "notes": ["The force constants are from frozen waves at 6 distinct wavevectors, on a superlattice that is at least 13 Å across.", "The LO–TO splitting is from Born charges and ε∞ found by perturbation theory with r²SCAN.", "The optical frequencies at Γ are without the shift of the longitudinal modes.", "The sums over the modes are given whether or not the crystal survives to each temperature, and leave out anharmonicity and thermal expansion.", "An instability between the calculated wavevectors could be missed, as could a weak one to a uniform strain.", "The Debye temperature is that of a Debye spectrum with the same mean frequency, and can lie far from the usual one, which rests on the sound waves.", "The dispersion's lines are in the reciprocal axes of the conventional cell, and run from Γ up to the wave that doubles the primitive cell. A point with * is interpolated, which is least sure for the lowest branches, and can make a real mode imaginary. At ζ = 0 the longitudinal modes have their shift for that direction.", "Wavevectors q are in the reciprocal axes of the conventional cell. After ≡ comes the shortest equivalent one.", "The remaining notes are on the crystal's structure and ground state.", "The gap of a halide in r²SCAN+rVV10 is typically 25 to 35% too narrow, by our tests."], "values": {"has_imaginary_modes": false, "highest_frequency_cm-1": 226, "optical_frequencies_at_gamma_cm-1": [55, 58, 60, 66, 80, 81, 84, 102, 102, 110, 113, 134, 134, 162, 162, 167, 168, 168, 196, 197, 206], "highest_longitudinal_frequency_at_gamma_cm-1": 225, "frequencies_at_zone_boundary_cm-1": {"q = (0, 0, 1/2)": [19, 19, 39, 55, 56, 60, 67, 80, 80, 81, 101, 102, 109, 110, 133, 136, 163, 163, 164, 167, 168, 196, 197, 226], "q = (1, 0, 0) ≡ (0, 1, 0)": [24, 37, 42, 60, 60, 65, 67, 70, 71, 81, 100, 104, 115, 115, 137, 139, 156, 165, 168, 178, 186, 188, 206, 208], "q = (1/2, 1/2, 0)": [29, 36, 42, 62, 63, 64, 70, 71, 71, 79, 97, 101, 113, 116, 138, 145, 158, 165, 167, 177, 185, 187, 202, 207], "q = (1/2, 1/2, 1/2)": [31, 40, 40, 57, 58, 65, 68, 72, 73, 76, 97, 105, 110, 116, 140, 141, 158, 165, 169, 177, 181, 191, 203, 206], "q = (1, 0, 1/2) ≡ (0, 1, 1/2)": [34, 38, 42, 61, 62, 62, 70, 71, 73, 75, 95, 102, 108, 120, 142, 145, 158, 164, 167, 178, 178, 195, 198, 202]}, "dispersion_cm-1": {"(ζ, 0, 0)": {"ζ = 0": [0, 0, 0, 55, 58, 60, 67, 81, 84, 88, 102, 102, 110, 113, 134, 137, 162, 167, 168, 168, 195, 196, 197, 213], "ζ = 1/4*": [14, 16, 32, 56, 59, 60, 65, 79, 79, 91, 97, 101, 109, 118, 131, 141, 162, 167, 168, 171, 187, 197, 201, 209], "ζ = 1/2*": [30, 36, 50, 51, 58, 64, 66, 68, 77, 90, 91, 102, 106, 129, 133, 148, 157, 166, 166, 176, 179, 195, 197, 210], "ζ = 3/4*": [38, 41, 45, 56, 56, 57, 65, 68, 82, 86, 93, 104, 105, 132, 133, 147, 154, 165, 166, 177, 180, 192, 198, 212], "ζ = 1": [24, 37, 42, 60, 60, 65, 67, 70, 71, 81, 100, 104, 115, 115, 137, 139, 156, 165, 168, 178, 186, 188, 206, 208]}, "(0, ζ, 0)": {"ζ = 0": [0, 0, 0, 55, 58, 60, 66, 79, 84, 91, 102, 102, 110, 113, 134, 138, 162, 166, 168, 168, 196, 197, 205, 206], "ζ = 1/4*": [7, 12, 21, 56, 58, 58, 65, 79, 82, 92, 101, 102, 112, 113, 132, 138, 162, 166, 168, 169, 195, 198, 204, 206], "ζ = 1/2*": [16, 21, 41, 54, 57, 59, 62, 78, 78, 91, 99, 103, 114, 116, 130, 139, 161, 166, 168, 172, 191, 196, 203, 207], "ζ = 3/4*": [23, 29, 48, 56, 59, 60, 63, 74, 75, 86, 100, 104, 115, 116, 134, 139, 158, 165, 168, 176, 189, 190, 205, 208], "ζ = 1": [24, 37, 42, 60, 60, 65, 67, 70, 71, 81, 100, 104, 115, 115, 137, 139, 156, 165, 168, 178, 186, 188, 206, 208]}, "(0, 0, ζ)": {"ζ = 0": [0, 0, 0, 55, 58, 60, 67, 80, 81, 84, 102, 102, 110, 113, 134, 134, 162, 162, 167, 168, 168, 196, 197, 225], "ζ = 1/8*": [7, 7, 14, 55, 57, 59, 67, 79, 80, 85, 102, 102, 110, 112, 134, 134, 162, 162, 167, 168, 168, 196, 197, 225], "ζ = 1/4*": [13, 13, 27, 56, 56, 59, 68, 78, 80, 84, 102, 102, 110, 111, 134, 135, 162, 163, 166, 167, 169, 196, 197, 226], "ζ = 3/8*": [17, 17, 36, 56, 56, 59, 68, 79, 80, 83, 101, 102, 109, 110, 133, 135, 163, 163, 165, 166, 168, 196, 197, 226], "ζ = 1/2": [19, 19, 39, 55, 56, 60, 67, 80, 80, 81, 101, 102, 109, 110, 133, 136, 163, 163, 164, 167, 168, 196, 197, 226]}}, "density_of_states": {"bin_width_cm-1": 20, "percent_of_modes": [1, 8, 13, 15, 9, 10, 8, 5, 17, 8, 6, 0]}, "mean_frequency_cm-1": 114, "mean_frequency_by_element_cm-1": {"In": 123, "Br": 111}, "debye_temperature_of_the_mean_frequency_K": 218, "widest_gap_cm-1": 0, "zero_point_energy_meV_per_atom": 21.2, "vibrational_free_energy_meV_per_atom": {"50 K": 20, "100 K": 12, "200 K": -17, "298 K": -57, "600 K": -225, "1000 K": -507}, "vibrational_entropy_J_per_K_mol_atoms": {"50 K": 8.4, "100 K": 19.5, "200 K": 34.6, "298 K": 44.1, "600 K": 61.3, "1000 K": 73.9}, "isochoric_heat_capacity_J_per_K_mol_atoms": {"50 K": 12.1, "100 K": 19.6, "200 K": 23.3, "298 K": 24.2, "600 K": 24.8, "1000 K": 24.9}, "isochoric_specific_heat_at_298_K_J_per_g_K": 0.273, "mean_on_site_force_constant_N_per_m": {"In": 131, "Br": 71}, "rms_displacement_along_one_axis_at_298_K_Å": {"In": 0.145, "Br": 0.157}, "rms_displacement_along_one_axis_at_0_K_Å": {"In": 0.044, "Br": 0.051}, "rms_displacement_by_axis_at_298_K_Å": {"In": {"a": 0.129, "b": 0.13, "c": 0.167}, "Br": {"a": 0.15, "b": 0.15, "c": 0.167}}}, "measured": ["Measured: heat capacity 98.2 J/(mol K) (298 K).", "Measured: standard entropy 178.7 J/(mol K) (298 K).", "Measured: standard entropy 178.7 J/(mol K), or 44.67 J/(K·mol of atoms) (298 K)."], "structure": {"cell": {"a": 6.729, "b": 11.648, "c": 6.683, "beta": 109.16}, "sites": [["In", "4g", 0, 0.1665, 0], ["Br", "4i", 0.2321, 0, 0.2477], ["Br", "8j", 0.2474, 0.173, 0.7556]], "relaxed_in": "r²SCAN+rVV10", "starting_structure": "a measured one from the Crystallography Open Database"}, "ground_state": {"method": "r²SCAN+rVV10", "program": "dft", "energy_above_hull_meV_per_atom": 0, "magnetic_order": "none"}, "notes_on_the_results": {"notes": ["The zone's boundary is listed only where a wave doubles the cell. The softest mode there has 66% of its kinetic energy on Br and 34% on In, and moves the atoms mostly along a.", "The spectrum has no gap wider than 6 cm⁻¹."]}, "run_times": {"this_property": ["r²SCAN+rVV10 single point, 15 runs (8 atoms, 4×4×4 k-mesh): 14 to 19 s each on 4 vCPUs (AMD EPYC), summing to 4.3 min.", "r²SCAN+rVV10 single point, 45 runs (16 atoms, 32 k-points): 7 to 13 s each on 16 vCPUs (AMD EPYC), summing to 7.5 min.", "r²SCAN DFPT permittivity and Born charges with their ground state (8 atoms, 36 k-points, further k-points of its own for the field's response): 9 s on 16 vCPUs (AMD EPYC).", "phonopy, phonon spectrum and thermal properties from given force constants (8 atoms): 3 s on 4 vCPUs (AMD EPYC).", "phonopy, phonon density of states from given force constants (8 atoms): 3 s on 4 vCPUs (AMD EPYC).", "phonopy, phonon dispersion from given force constants (8 atoms): 2 s on 4 vCPUs (AMD EPYC).", "Together these used 2.3 vCPU-hours."]}}